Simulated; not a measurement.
{"formula": "SrSbAs", "space_group": "Cm", "property": "electric field gradients and quadrupole couplings", "method": {"name": "r²SCAN+rVV10", "program": "dft", "known_error": "In our tests on 74 crystals, 83 quadrupole couplings of various elements lay typically 10% from the measured ones, and within 25% four times in five, though small ones can be far off."}, "notes": ["The gradients are for atoms at rest. Vzz is the tensor's principal value of largest size. A coupling is the size of eQVzz/h, for the isotope's tabulated quadrupole moment Q (Stone, IAEA, INDC(NDS)-0833, 2021). A site's number counts its element's sites in the structure's order.", "Spin–orbit coupling is left out, which can move the gradients at and beside Sb. In our tests it moved some heavy elements' by next to nothing, and Bi's in Bi₂Se₃ by over half."], "caution": "Some of these results are doubtful; see the notes after them.", "values": {"sites": {"Sr1": {"Vzz_1e21_V_per_m2": -2.34, "asymmetry": 0.89, "isotope": "87Sr", "quadrupole_coupling_size_MHz": 17.3, "highest_NQR_line_MHz": 2.68}, "Sr2": {"Vzz_1e21_V_per_m2": -1.68, "asymmetry": 0.98, "isotope": "87Sr", "quadrupole_coupling_size_MHz": 12.4, "highest_NQR_line_MHz": 1.89}, "Sb1": {"Vzz_1e21_V_per_m2": -45.0, "asymmetry": 0.45, "isotope": "121Sb", "quadrupole_coupling_size_MHz": 591, "highest_NQR_line_MHz": 171}, "Sb2": {"Vzz_1e21_V_per_m2": -49.6, "asymmetry": 0.2, "isotope": "121Sb", "quadrupole_coupling_size_MHz": 651, "highest_NQR_line_MHz": 194}, "As1": {"Vzz_1e21_V_per_m2": -30.9, "asymmetry": 0.03, "Vzz_axis": "along a", "isotope": "75As", "quadrupole_coupling_size_MHz": 232, "highest_NQR_line_MHz": 116}, "As2": {"Vzz_1e21_V_per_m2": -31.2, "asymmetry": 0.02, "Vzz_axis": "at 89° to its shortest bond (to Sb)", "isotope": "75As", "quadrupole_coupling_size_MHz": 235, "highest_NQR_line_MHz": 117}}}, "structure": {"cell": {"a": 17.989, "b": 4.002, "c": 4.791, "beta": 88.65}, "sites": [["Sr", "2a", 0, 0, 0], ["Sr", "2a", 0.2787, 0, 0.9664], ["Sb", "2a", 0.1376, 0, 0.4978], ["Sb", "2a", 0.4317, 0, 0.4994], ["As", "2a", 0.6381, 0, 0.8805], ["As", "2a", 0.8304, 0, 0.4571]], "relaxed_in": "r²SCAN+rVV10", "starting_structure": "a calculated one from the Alexandria database"}, "ground_state": {"method": "r²SCAN+rVV10", "program": "dft", "energy_above_hull_meV_per_atom": 34, "magnetic_order": "none"}, "notes_on_the_results": {"notes": ["By Löwdin's projections, As1's p orbital along the axis of Vzz holds 1.52 electrons, and the two across it 1.05 each on average; As2's p orbital along the axis of Vzz holds 1.52 electrons, and the two across it 1.04 each on average. These counts move charge from anions to cations, so they compare only between sites with like neighbours, and to about 0.03 electron. In our tests such counts followed large changes of a gradient, but not always those of about 10%.", "At Sr1, Sr2, Sb1 and Sb2, a coarser mesh of k-points may change the gradient by up to a quarter, or by 0.04 × 10²¹ V/m² where it is small.", "Where the asymmetry is near 1, Vzz's sign and axis say little.", "The remaining notes are on the crystal's structure and ground state.", "The crystal lies 34 meV per atom above another structure of this formula, one from Alexandria in space group P2_1/m.", "The ground state's bands, in r²SCAN+rVV10, touch or overlap only slightly, and that functional can close a real gap."]}, "run_times": {"this_property": ["r²SCAN+rVV10 single point with electric field gradients, 2 runs (6 atoms): 37 s (1,120 k-points) and 71 s (2,340 k-points) on 16 vCPUs (Intel Xeon).", "r²SCAN+rVV10 single point (6 atoms, 540 k-points): 9 s on 16 vCPUs (AMD EPYC).", "Together these used 31 vCPU-minutes."]}}